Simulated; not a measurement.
{"formula": "YAgNiF6", "space_group": "P-31c", "property": "band gap", "method": {"name": "HSE06, without phonons or spin–orbit coupling", "program": "dft", "known_error": "In our tests on 44 magnetic insulators of 3d metals, HSE06 missed the measured gap, mostly an edge of absorption, by 0.7 eV on average, and was usually too wide."}, "notes": ["HSE06's band edges were sought on its k-mesh, at points where the ground state's bands lie at or near their edges, and where its own levels pointed to a narrower gap. So a place that symmetry doesn't fix is usually taken from those bands, and is only rough.", "Excitations within a partly filled d shell can absorb light far below this gap.", "Coordinates of k are in the reciprocal axes of the conventional cell.", "The remaining notes are on the crystal's structure and ground state.", "r²SCAN+U can choose the wrong magnetic order, or give one to a crystal that really has none."], "caution": "The crystal's structure or ground state is in some doubt; see the notes after the results.", "structure": {"cell": {"a": 5.65, "c": 9.683}, "sites": [["Ag", "2b", 0, 0, 0], ["Y", "2c", "1/3", "2/3", 0.25], ["Ni", "2d", "2/3", "1/3", 0.25], ["F", "12i", 0.0227, 0.3776, 0.6379]], "relaxed_in": "r²SCAN+U (U = 2.4 eV on Ni)", "starting_structure": "a calculated one from the Alexandria database"}, "values": {"band_gap_eV": 4.84, "gap_type": "indirect, but nearly direct", "valence_top_at": "near k = (0.33, 0.31, 0.35)", "conduction_bottom_at": "Γ", "least_direct_gap_eV": 4.86, "least_direct_gap_at": "Γ", "sizes_of_the_largest_moments_within_atomic_spheres_μB": {"Ni": 1.76}}, "ground_state": {"method": "r²SCAN+U", "program": "dft", "energy_above_hull_meV_per_atom": 120, "band_gap_eV": 3.28, "magnetic_order": "antiferromagnetic", "kind_of_order_is_decided_in_this_method": false}, "notes_on_the_results": {"notes": ["The remaining notes are on the crystal's structure and ground state.", "The magnetic order is undecided, since the lowest states are too close to rank with confidence.", "The gap depends on the order: in r²SCAN+U and on the same k-points, another state, with a net moment of 2.0 μB per formula unit, has a gap that is 0.06 eV narrower."]}, "run_times": {"this_property": ["HSE06 single point with band energies (18 atoms, 32 k-points, bands at 3 k-points, spin-polarised): 86 s on 16 vCPUs (AMD EPYC)."]}}